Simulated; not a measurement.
{"formula": "Zr6AgBi2", "space_group": "P-62m", "property": "orbital make-up of the electronic states", "method": {"name": "r²SCAN, with Löwdin's projections of the states", "program": "our DFT code", "known_error": "In our tests on 61 crystals, our DFT code and VASP agreed within 0.05 eV on a centre and 1 point on a share nine times in ten, but another choice of orbitals often changes a share by 10 to 60% of itself, and typically moves a centre by 0.1 eV, or by 0.3 for an early metal's d and 0.7 for a metal's p."}, "notes": ["Our DFT code projects the states on free atoms' orbitals, made orthogonal by Löwdin's method, and our own script averages over energy, so counts and shares are approximate.", "A shell's centre is the mean energy of the middle 80% of its filled states, over all its element's atoms, and its marks are the means around their 10% and 90% points. Its count includes its share of the bonds, so a formally empty shell has one too.", "Energies are from the Fermi level, and states are counted down to −12 eV, or −17 for Zr 4d, Bi 6s and Bi 6p. A shell may have gaps between its marks, so its centre is a mean and needn't be a level. Weight in a distant band can pull a mark far out, and the centre too.", "Densities of states are of both spins, and are converged to about 5%, except beside narrow peaks and in dips. Those at the Fermi level are averaged over about 0.1 eV, so beside a steep edge they take in its tail.", "The rest of the states lies in shells that aren't named, such as most elements' outer s, or in no orbital, as between the atoms. Most metals' empty p shells aren't projected on, so their neighbours' counts and shares take in part of that weight.", "These states are calculated without spin–orbit coupling, which would split Bi 6p."], "values": {"filled_shells": {"Zr 4d": {"electrons_per_atom": 3.1, "centre_eV": -1.48, "lower_mark_eV": -4.5, "upper_mark_eV": -0.3}, "Ag 4d": {"electrons_per_atom": 9.5, "centre_eV": -5.83, "lower_mark_eV": -6.1, "upper_mark_eV": -5.5}, "Bi 6s": {"electrons_per_atom": 1.6, "centre_eV": -11.74, "lower_mark_eV": -12.2, "upper_mark_eV": -10.0}, "Bi 6p": {"electrons_per_atom": 3.6, "centre_eV": -3.5, "lower_mark_eV": -4.8, "upper_mark_eV": -1.5}}, "states_at_the_fermi_level_per_eV_per_atom": 0.76, "mean_states_per_eV_per_atom_in_ranges_from_the_fermi_level": {"−1.5 to 0 eV": 1.08, "−0.3 to 0 eV": 0.81, "0 to 0.3 eV": 0.66, "0 to 1.5 eV": 0.84}, "shares_at_the_fermi_level_percent": {"Zr 4d": 88, "Bi 6p": 2, "Ag 4d": 2, "the rest": 7}, "states_at_the_fermi_level_per_eV_per_atom_of_its_element": {"Zr 4d": 1.0, "Ag 4d": 0.14, "Bi 6s": 0.007, "Bi 6p": 0.08}}, "structure": {"cell": {"a": 7.911, "c": 3.843}, "sites": [["Zr", "3f", 0.4019, 0, 0], ["Zr", "3g", 0.7507, 0, 0.5], ["Ag", "1a", 0, 0, 0], ["Bi", "2d", "1/3", "2/3", 0.5]], "relaxed_in": "r²SCAN", "starting_structure": "a calculated one from the Alexandria database"}, "ground_state": {"method": "r²SCAN", "program": "our DFT code", "energy_above_hull_meV_per_atom": 23, "magnetic_order": "none"}, "notes_on_the_results": {"notes": ["Within 1.5 eV of the Fermi level the density of states, per eV and atom and averaged over about 0.1 eV, is highest (1.50) at −0.60 eV. It stays above half of that from −1.33 to +0.03 eV. Within 1.5 eV of the Fermi level it is lowest (0.35) at +0.50 eV."]}, "run_times": {"this_property": ["Our DFT code, r²SCAN single point with density of states (9 atoms, 225 k-points, 1,700-point k-mesh for the density of states): 24 s on 16 vCPUs (AMD EPYC)."]}}